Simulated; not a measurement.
{"material": "TiB₂ on AlGaN₂(000-1)", "family": "contacts to nitride semiconductors", "design": {"semiconductor": "AlGaN2", "face": "(000-1)", "contact": "TiB2"}, "name": "TiB₂ on AlGaN₂(000-1)", "semiconductor": "AlGaN2", "semiconductor_face": "(000-1)", "contact": "TiB2", "contact_structure": "AlB₂ type", "contact_space_group": "P6/mmm", "spin": "none, so any magnetic order is left out", "terminating_element": null, "segregated_element": null, "method": "Periodic cells of alternating semiconductor and contact, each with two interfaces and its own orientation of the contact, which takes the strain. The learned potential PET-MAD chose each cell's endings and arrangement. Our DFT code then relaxed all but the semiconductor's middle in r²SCAN (PAW, 480 eV). A barrier joins r²SCAN's Fermi level to the bulk's HSE06 band edges through the electrostatic potential in that middle, with spin–orbit coupling in the valence edge. It is the named face's, and the interface energy is the mean of that face's and the opposite one's. The interface energy is against the bulk semiconductor and the strained contact, whose strain energy is the learned potential's, at the chemical potentials given, which are in the middle of any range that is left free, and against the pure element for any added atoms. That with no reservoir has each cell at the potentials that favour it least, of those that the two crystals allow with the difference between the two mixed elements held as given. A relaxation has settled once its forces are under 0.12 eV/Å and the next step promises under 0.03 eV, or once they are under 0.35 eV/Å and two steps have gained under 0.03 eV.", "check_against_measurements": {"summary": "This method failed its comparison with measurements on such contacts. Against published electron barriers of 13 contacts on GaN and AlN, it was 1.16 eV off (root mean square), though studies of n-type and p-type layers differ by more than that among themselves. Within one study, the difference between two contacts was 1.00 eV off, which is worse than the 0.42 eV of predicting none. AlGaN₂, BN, most compounds and interface energies are unchecked. That comparison came before the search was made to favour stoichiometric faces, and a rerun of most of its cases was still worse than predicting none. The calculated gaps of GaN and AlN are 3.15 and 5.61 eV, against a measured 3.43 (Liu et al., MRS Proceedings) and 6.02 (Physical Review B 82, 075208, 2010). So these values are this method's, and aren't known to be a real contact's.", "properties": {}}, "notes": ["with one cell, the barrier is that of the arrangement found, and another search could give a different one", "across this face the ordered alloy is a stack of pure planes, and each face is tried with only three of its four endings, so which parent compound's layer the contact meets, and a surplus of up to a plane, needn't be a preference", "on this polar face the barrier is rough, as the potential's slope in the semiconductor's middle is followed in a straight line to the face", "every interface is clean and at 0 K; the search lets the outer 3 to 4 Å of each crystal mix, which for a reactive metal can take up most or all of the contact, as that may be only 11 Å thick", "the search is short and can miss the lowest arrangement, and the barriers have no image lowering or band bending", "the k-mesh is shifted to leave out the zone's centre, so states at a band's very edge aren't sampled; a negative barrier means that the Fermi level lies in the band, and its size is rough", "VASP supplied the band edges' small steps from the k-mesh to the true extrema, and the spin–orbit shift", "the two mixed elements' chemical potentials differ as the energies of formation of AlN and GaN do, or as nearly as the contact allows", "in choosing the cells, any more or less N than a stoichiometric face has was priced at whichever end of the semiconductor's range of chemical potentials favours it least", "AlGaN₂ is an ordered crystal, which stands for the alloy with equal parts", "the search could add or remove outer atoms, so the element that meets the contact needn't be the one that usually ends this face"], "caution": "Some of these results are doubtful; see the notes after them.", "electron_barrier_eV": 1.01, "hole_barrier_eV": 3.17, "hse06_band_gap_eV": 4.18, "interface_energy_J_per_m2": 0.8, "interface_energy_with_no_reservoir_J_per_m2": 2.98, "values_are": "means over the cells", "cells_without_a_result": 0, "barrier_standard_error_eV": 0.27, "barrier_standard_error_is": "from the 0.27 eV by which such a contact's cells usually scatter", "chemical_potentials_against_the_elements_eV": {"Al": -2.6, "Ga": -0.65, "N": -0.65, "Ti": -1.68, "B": -0.84}, "cells": [{"contact_face": "(0001)", "contact_strains_percent": [4.0, 4.0], "area_angstrom2": 25.7, "formula": "Al12B24Ga12N27Ti15", "electron_barrier_eV": 1.01, "hole_barrier_eV": 3.17, "interface_energy_J_per_m2": 0.8, "rough_electron_barrier_at_the_opposite_face_eV": 2.24, "k_mesh": [6, 6, 1], "largest_force_eV_per_angstrom": 0.069, "relaxation_settled": true, "thickest_mixed_layer_angstrom": 0.0, "contact_atoms": 39, "contact_atoms_over_3.6_angstrom_from_the_semiconductors": 27, "structure_from_the_learned_potential": {"lattice_angstrom": [[4.718, 2.724, 0.0], [-4.718, 2.724, 0.0], [1.591, 0.914, 36.219]], "species": ["Ti", "Ti", "Ti", "B", "B", "B", "B", "B", "B", "Ti", "Ti", "Ti", "N", "N", "N", "Ga", "Ga", "Ga", "N", "N", "N", "Al", "Al", "Al", "N", "N", "N", "Ga", "Ga", "Ga", "N", "N", "N", "Al", "Al", "Al", "N", "N", "N", "Ga", "Ga", "Ga", "N", "N", "N", "Al", "Al", "Al", "N", "N", "N", "Ga", "Ga", "Ga", "N", "N", "N", "Al", "Al", "Al", "N", "N", "N", "Ti", "Ti", "Ti", "B", "B", "B", "B", "B", "B", "Ti", "Ti", "Ti", "B", "B", "B", "B", "B", "B", "Ti", "Ti", "Ti", "B", "B", "B", "B", "B", "B"], "cartesian_positions_angstrom": [[-1.58, 2.723, -14.173], [1.566, 2.723, -14.173], [-0.007, 5.447, -14.173], [-3.152, 3.631, -12.621], [3.139, 3.631, -12.621], [-0.006, 3.631, -12.621], [-0.006, 1.814, -12.548], [1.567, 4.538, -12.548], [-1.578, 4.538, -12.548], [-0.001, 5.448, -10.828], [1.572, 2.724, -10.828], [-1.574, 2.724, -10.828], [-0.002, 3.629, -9.884], [-3.147, 3.629, -9.884], [3.144, 3.629, -9.884], [0.001, 3.631, -7.925], [-1.572, 0.907, -7.925], [1.574, 0.907, -7.925], [-1.572, 2.723, -7.28], [0.0, -0.001, -7.28], [1.573, 2.723, -7.28], [-1.572, 2.724, -5.378], [0.001, -0.0, -5.378], [1.574, 2.724, -5.378], [-3.145, 3.631, -4.814], [-1.573, 0.907, -4.814], [0.0, 3.631, -4.814], [-3.145, 3.632, -2.846], [-1.573, 0.908, -2.846], [0.0, 3.632, -2.846], [-1.573, 2.724, -2.178], [0.0, 0.0, -2.178], [1.573, 2.724, -2.178], [-1.573, 2.724, -0.286], [0.0, 0.0, -0.286], [1.573, 2.724, -0.286], [-3.145, 3.632, 0.286], [-1.573, 0.908, 0.286], [0.0, 3.632, 0.286], [-3.145, 3.632, 2.252], [-1.573, 0.908, 2.252], [0.0, 3.632, 2.252], [-1.573, 2.724, 2.919], [0.0, 0.0, 2.919], [1.573, 2.724, 2.919], [-1.571, 2.724, 4.803], [0.001, 0.001, 4.803], [1.574, 2.724, 4.803], [-3.145, 3.631, 5.396], [-1.573, 0.908, 5.396], [0.001, 3.632, 5.396], [0.001, 3.633, 7.34], [1.573, 0.908, 7.34], [-1.573, 0.909, 7.341], [1.572, 2.724, 8.03], [-0.0, 5.449, 8.03], [-1.572, 2.725, 8.03], [1.575, 2.726, 9.894], [-4.716, 2.725, 9.894], [-1.571, 2.725, 9.894], [0.002, 3.632, 10.489], [-1.571, 0.909, 10.489], [1.574, 0.909, 10.489], [0.006, 3.636, 12.481], [-1.566, 0.912, 12.481], [1.579, 0.912, 12.481], [0.008, 1.82, 14.004], [-3.138, 1.82, 14.004], [3.153, 1.82, 14.004], [0.008, 0.004, 14.007], [1.58, 2.728, 14.007], [-1.565, 2.728, 14.007], [1.58, 0.912, 15.623], [0.008, 3.636, 15.623], [-1.565, 0.912, 15.623], [-3.137, 1.82, 17.226], [3.154, 1.82, 17.226], [0.008, 1.82, 17.226], [-4.71, 2.728, 17.228], [1.581, 2.728, 17.228], [-1.564, 2.728, 17.228], [1.582, 0.913, 18.83], [-1.563, 0.913, 18.83], [0.01, 3.637, 18.83], [-3.136, 1.821, 20.425], [3.155, 1.821, 20.425], [0.01, 1.821, 20.425], [-4.708, 2.728, 20.439], [1.583, 2.728, 20.439], [-1.563, 2.728, 20.439]]}, "structure_relaxed_in_r2scan": {"lattice_angstrom": [[4.718, 2.724, 0.0], [-4.718, 2.724, 0.0], [1.584, 0.872, 36.097]], "species": ["Ti", "Ti", "Ti", "B", "B", "B", "B", "B", "B", "Ti", "Ti", "Ti", "N", "N", "N", "Ga", "Ga", "Ga", "N", "N", "N", "Al", "Al", "Al", "N", "N", "N", "Ga", "Ga", "Ga", "N", "N", "N", "Al", "Al", "Al", "N", "N", "N", "Ga", "Ga", "Ga", "N", "N", "N", "Al", "Al", "Al", "N", "N", "N", "Ga", "Ga", "Ga", "N", "N", "N", "Al", "Al", "Al", "N", "N", "N", "Ti", "Ti", "Ti", "B", "B", "B", "B", "B", "B", "Ti", "Ti", "Ti", "B", "B", "B", "B", "B", "B", "Ti", "Ti", "Ti", "B", "B", "B", "B", "B", "B"], "cartesian_positions_angstrom": [[-1.575, 2.766, -14.171], [1.57, 2.766, -14.171], [-0.002, 5.49, -14.171], [-3.148, 3.676, -12.614], [3.143, 3.676, -12.614], [-0.002, 3.676, -12.614], [-0.002, 1.853, -12.545], [1.571, 4.577, -12.545], [-1.575, 4.577, -12.545], [-0.002, 5.503, -10.829], [1.57, 2.779, -10.829], [-1.575, 2.779, -10.829], [-0.002, 3.641, -9.884], [-3.147, 3.641, -9.884], [3.144, 3.641, -9.884], [-0.0, 3.616, -7.945], [-1.573, 0.892, -7.945], [1.572, 0.892, -7.945], [-1.573, 2.709, -7.272], [-0.0, -0.015, -7.272], [1.572, 2.709, -7.272], [-1.573, 2.715, -5.385], [-0.0, -0.009, -5.385], [1.572, 2.715, -5.385], [-3.146, 3.624, -4.799], [-1.573, 0.9, -4.799], [-0.0, 3.624, -4.799], [-3.145, 3.632, -2.846], [-1.573, 0.908, -2.846], [0.0, 3.632, -2.846], [-1.573, 2.724, -2.178], [0.0, 0.0, -2.178], [1.573, 2.724, -2.178], [-1.573, 2.724, -0.286], [0.0, 0.0, -0.286], [1.573, 2.724, -0.286], [-3.145, 3.632, 0.286], [-1.573, 0.908, 0.286], [0.0, 3.632, 0.286], [-3.145, 3.632, 2.252], [-1.573, 0.908, 2.252], [0.0, 3.632, 2.252], [-1.573, 2.724, 2.919], [0.0, 0.0, 2.919], [1.573, 2.724, 2.919], [-1.571, 2.725, 4.811], [0.002, 0.001, 4.811], [1.574, 2.726, 4.811], [-3.144, 3.634, 5.393], [-1.571, 0.91, 5.393], [0.002, 3.633, 5.393], [0.004, 3.635, 7.353], [1.576, 0.911, 7.353], [-1.569, 0.911, 7.353], [1.576, 2.727, 8.02], [0.004, 5.451, 8.02], [-1.569, 2.727, 8.02], [1.578, 2.727, 9.914], [-4.713, 2.727, 9.914], [-1.568, 2.727, 9.914], [0.005, 3.635, 10.48], [-1.568, 0.911, 10.48], [1.578, 0.911, 10.48], [0.007, 3.638, 12.482], [-1.565, 0.914, 12.482], [1.58, 0.914, 12.482], [0.008, 1.824, 13.987], [-3.138, 1.824, 13.987], [3.153, 1.824, 13.987], [0.008, 0.004, 13.996], [1.58, 2.728, 13.996], [-1.565, 2.728, 13.996], [1.581, 0.914, 15.578], [0.008, 3.638, 15.578], [-1.565, 0.914, 15.578], [-3.137, 1.824, 17.163], [3.154, 1.824, 17.163], [0.008, 1.824, 17.163], [-4.71, 2.728, 17.169], [1.581, 2.728, 17.169], [-1.564, 2.728, 17.169], [1.581, 0.914, 18.76], [-1.564, 0.914, 18.76], [0.008, 3.638, 18.76], [-3.137, 1.824, 20.333], [3.154, 1.824, 20.333], [0.009, 1.824, 20.333], [-4.71, 2.73, 20.345], [1.581, 2.73, 20.345], [-1.564, 2.73, 20.345]]}}], "notes_on_the_results": {"notes": ["in cell 1 the two interfaces together hold much more N than the semiconductor's formula gives, as the search could add and remove atoms; a real contact with less N to draw on could have another barrier", "the search could add or remove atoms at the chemical potentials given, as if from a reservoir, and the interface energy includes what that gained; had the two crystals been their only source, with pure elements left over or the alloy's proportions shifted, the same cells would give 2.98 J/m², or less if those elements reacted in turn"]}, "run_times": ["structure search with the learned potential PET-MAD, 5 runs (90 to 224 atoms): 457 to 1,387 s each on 16 vCPUs (AMD EPYC).", "r²SCAN relaxation in our DFT code (90 atoms): 177 s on 16 vCPUs (AMD EPYC).", "r²SCAN single point in our DFT code (90 atoms): 144 s on 16 vCPUs (AMD EPYC)."]}